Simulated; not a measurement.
{"formula": "Y6Sb2PTe3", "space_group": "C2/m", "property": "Bader charges", "method": {"name": "r²SCAN+rVV10, with Bader's analysis of the density", "program": "our DFT code", "known_error": "In our tests on over 100 crystals, our DFT code's and VASP's mean charges of an element differed by 0.01 e in the median, and by about 0.3 e at most, in perchlorates, where our DFT code's match a calculation with all the electrons."}, "notes": ["A Bader charge is not an oxidation state: in a salt it's usually smaller, and in an alloy it also counts how the atoms share the space.", "Our own script averages the atoms' charges, and gives any maximum of the density on a bond between two like atoms of a non-metal or metalloid to those atoms.", "Electrons between the atoms, as in an electride, count as an atom's unless the density has a maximum there.", "The values leave out spin–orbit coupling."], "values": {"mean_charges_e": {"Y": 1.71, "Sb": -1.85, "P": -2.2, "Te": -1.46}, "mean_basin_volumes_Å3": {"Y": 16.7, "Sb": 40.7, "P": 33.0, "Te": 41.2}}, "structure": {"cell": {"a": 18.859, "b": 4.263, "c": 8.669, "beta": 103.81}, "sites": [["Y", "4i", 0.1501, 0, 0.0795], ["Y", "4i", 0.1668, 0, 0.5763], ["Y", "4i", 0.4995, 0, 0.784], ["Sb", "4i", 0.3335, 0, 0.6681], ["P", "2a", 0, 0, 0], ["Te", "2c", 0, 0, 0.5], ["Te", "4i", 0.3294, 0, 0.1641]], "relaxed_in": "r²SCAN+rVV10", "starting_structure": "a calculated one from the Alexandria database"}, "ground_state": {"method": "r²SCAN+rVV10", "program": "our DFT code", "energy_above_hull_meV_per_atom": 14, "magnetic_order": "none"}, "run_times": {"this_property": ["Our DFT code, r²SCAN+rVV10 single point with Bader charges (12 atoms, 288 k-points): 27 s on 16 vCPUs (AMD EPYC)."]}}